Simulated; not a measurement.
{"formula": "LiScNiSi", "space_group": "F-43m", "property": "Bader charges", "method": {"name": "r²SCAN, with Bader's analysis of the density", "program": "our DFT code", "known_error": "In our tests on over 100 crystals, our DFT code's and VASP's mean charges of an element differed by 0.01 e in the median, and by about 0.3 e at most, in perchlorates, where our DFT code's match a calculation with all the electrons."}, "notes": ["A Bader charge is not an oxidation state: in a salt it's usually smaller, and in an alloy it also counts how the atoms share the space.", "Our own script averages the atoms' charges, and gives any maximum of the density on a bond between two like atoms of a non-metal or metalloid to those atoms.", "The remaining notes are on the crystal's structure and ground state.", "In an intermetallic compound, boride, carbide or silicide of a transition metal, the gap in r²SCAN can be too wide as well as too narrow."], "values": {"mean_charges_e": {"Li": 0.82, "Sc": 1.42, "Ni": -1.08, "Si": -1.17}, "mean_basin_volumes_Å3": {"Li": 3.0, "Sc": 10.7, "Ni": 16.9, "Si": 21.7}}, "structure": {"cell": {"a": 5.938}, "sites": [["Li", "4a", 0, 0, 0], ["Sc", "4c", 0.25, 0.25, 0.25], ["Ni", "4b", 0.5, 0.5, 0.5], ["Si", "4d", 0.75, 0.75, 0.75]], "relaxed_in": "r²SCAN", "starting_structure": "a calculated one from the Open Quantum Materials Database"}, "ground_state": {"method": "r²SCAN", "program": "our DFT code", "energy_above_hull_meV_per_atom": 26, "magnetic_order": "none"}, "run_times": {"this_property": ["Our DFT code, r²SCAN single point with Bader charges (4 atoms, 9×9×9 k-mesh): 7 s on 4 vCPUs (Intel Xeon)."]}}